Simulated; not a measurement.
{"material": "amorphous Zr₀.₇La₀.₃O₁.₁₃N₀.₄₈ on monolayer MoS₂", "family": "amorphous insulators on monolayer channels", "design": {"channel": "MoS2", "host": "Zr", "guest": "La", "share": 0.3, "nitrogen": 0.3}, "what": "one cell of amorphous Zr₀.₇La₀.₃O₁.₁₃N₀.₄₈", "formula": "La11Zr26N17O43", "method": "Quenched from the melt with the learned potential PET-MAD, which also gave the vibrations, and relaxed with its cell in r²SCAN (our DFT code). The gap with vibrations is from one snapshot, so its difference from the gap at rest is noisy. A gap is at Γ. It passes over one filled level for every 20 anions, and up to as many empty ones that are spread over fewer than ten atoms. The optical permittivity is from r²SCAN in VASP.", "check_against_measurements": {"summary": "This method failed its check, against 20 barriers for holes by photoemission on MoS₂ and WS₂ of one or more layers. A change of insulator was 1.31 eV off (root mean square), where 0.5 was allowed and predicting no change gives 1.28. The values were 1.0 eV off, and the worst, one each of TiO₂ and ZnO, 2.5 eV. Three changes of channel on silica were 0.95 eV off, against 0.57. Six conduction edges by internal photoemission were from 0.4 eV too low to 1.4 eV too high. These figures are from before hydrogen was tethered to the anions in the melt. The channel's gap, which the barrier for electrons subtracts, is unchecked, as are the density, the permittivity and the bonds.", "properties": {}}, "caveats": ["By our own rule, a cell is partly crystallised if its cations' strongest Bragg peak is over half a perfect crystal's. Glassy ones have 0.15 to 0.4 of it, and some lie between.", "The hybrid's gaps of these glasses can miss those of real films by about 2 eV either way. Silica's is 9.9 eV against a measured 8.9 (Afanas'ev and Stesmans, 2000)."], "quench_ps": 14.1, "partly_crystallised": false, "density_g_cm3": 5.438, "optical_permittivity_zz": 5.079, "gap_ev": {"r2scan": 3.046, "hse06": 3.839, "dielectric_dependent_pbe0": 4.171, "dielectric_dependent_pbe0_with_vibrations": 3.967}, "cations": {"La": {"anions_around": 6.818, "median_bond_angstrom": 2.526}, "Zr": {"anions_around": 5.577, "median_bond_angstrom": 2.125}}, "largest_force_left_ev_angstrom": 0.048, "structure_from_learned_potential": {"lattice_angstrom": [[11.4, 0.0, 0.0], [0.0, 11.4, 0.0], [0.0, 0.0, 11.4]], "sites_fractional": [["O", 0.1274, 0.1933, 0.1062], ["La", 0.3682, 0.6759, 0.6898], ["La", 0.0943, 0.1461, 0.5056], ["La", 0.6752, 0.8749, 0.119], ["O", 0.4827, 0.0939, 0.2921], ["O", 0.8753, 0.264, 0.729], ["O", 0.7443, 0.4369, 0.5731], ["Zr", 0.6864, 0.5376, 0.9915], ["O", 0.3066, 0.5195, 0.8316], ["Zr", 0.5242, 0.3843, 0.1576], ["N", 0.4771, 0.929, 0.1156], ["Zr", 0.9164, 0.3877, 0.5979], ["La", 0.4132, 0.2409, 0.4109], ["O", 0.8034, 0.1651, 0.2366], ["O", 0.5346, 0.6755, 0.5358], ["N", 0.7654, 0.7394, 0.5571], ["O", 0.7419, 0.6298, 0.7918], ["Zr", 0.643, 0.8786, 0.5225], ["N", 0.801, 0.9815, 0.5007], ["O", 0.2749, 0.8448, 0.6135], ["O", 0.909, 0.6498, 0.2083], ["La", 0.6611, 0.828, 0.8322], ["O", 0.708, 0.5812, 0.3761], ["Zr", 0.1817, 0.4151, 0.7393], ["O", 0.9624, 0.4832, 0.4491], ["Zr", 0.8178, 0.7247, 0.3573], ["Zr", 0.861, 0.0309, 0.3358], ["N", 0.9841, 0.4997, 0.742], ["N", 0.1076, 0.339, 0.8855], ["Zr", 0.9459, 0.1934, 0.1366], ["O", 0.4606, 0.1373, 0.9354], ["O", 0.4481, 0.5417, 0.2297], ["O", 0.6394, 0.6995, 0.0213], ["N", 0.0322, 0.671, 0.99], ["Zr", 0.4381, 0.1161, 0.1215], ["Zr", 0.2067, 0.6216, 0.9528], ["O", 0.1001, 0.3405, 0.5895], ["O", 0.9785, 0.3618, 0.1855], ["N", 0.8486, 0.8754, 0.2445], ["Zr", 0.1494, 0.0116, 0.1901], ["O", 0.2702, 0.9785, 0.3167], ["O", 0.0799, 0.0542, 0.7951], ["O", 0.8641, 0.2132, 0.9782], ["Zr", 0.1949, 0.3417, 0.181], ["Zr", 0.9859, 0.531, 0.1036], ["Zr", 0.4447, 0.9133, 0.3089], ["Zr", 0.9262, 0.6453, 0.8347], ["O", 0.5758, 0.3499, 0.3268], ["N", 0.5467, 0.4193, 0.9672], ["La", 0.4186, 0.0324, 0.6538], ["O", 0.2038, 0.3497, 0.3599], ["O", 0.3224, 0.2975, 0.7587], ["O", 0.2062, 0.7388, 0.8151], ["O", 0.2906, 0.9683, 0.829], ["O", 0.4662, 0.8019, 0.8463], ["Zr", 0.9121, 0.8523, 0.5832], ["Zr", 0.3678, 0.8748, 0.9774], ["Zr", 0.6776, 0.5896, 0.6188], ["N", 0.6234, 0.9613, 0.6796], ["N", 0.1787, 0.5084, 0.1116], ["O", 0.974, 0.7629, 0.4432], ["O", 0.5933, 0.2153, 0.1087], ["N", 0.3031, 0.7258, 0.0554], ["La", 0.2251, 0.1586, 0.9006], ["Zr", 0.9636, 0.8116, 0.1132], ["Zr", 0.4738, 0.3916, 0.8074], ["Zr", 0.1362, 0.4843, 0.4549], ["O", 0.9966, 0.0007, 0.0681], ["N", 0.8669, 0.498, 0.9667], ["O", 0.5292, 0.5248, 0.7118], ["O", 0.5317, 0.1843, 0.557], ["N", 0.9621, 0.8183, 0.755], ["N", 0.3753, 0.7455, 0.3326], ["O", 0.1144, 0.838, 0.2056], ["O", 0.6936, 0.4668, 0.1523], ["N", 0.3624, 0.2845, 0.1656], ["Zr", 0.2971, 0.6347, 0.2116], ["La", 0.7134, 0.1645, 0.6165], ["La", 0.9051, 0.0101, 0.8844], ["Zr", 0.6279, 0.187, 0.9389], ["N", 0.6239, 0.8053, 0.3253], ["O", 0.072, 0.9448, 0.5686], ["O", 0.6955, 0.0254, 0.9357], ["O", 0.4774, 0.9369, 0.4822], ["N", 0.0274, 0.089, 0.3045], ["O", 0.1718, 0.6147, 0.3452], ["Zr", 0.9352, 0.3545, 0.8704], ["La", 0.7737, 0.3848, 0.3361], ["O", 0.2834, 0.1344, 0.5354], ["La", 0.1795, 0.817, 0.4235], ["O", 0.2281, 0.5407, 0.5954], ["Zr", 0.5362, 0.6539, 0.3575], ["Zr", 0.1486, 0.8918, 0.7364], ["O", 0.8408, 0.834, 0.9808], ["O", 0.607, 0.2681, 0.7822], ["O", 0.2768, 0.0277, 0.0599], ["O", 0.8721, 0.2479, 0.4854]]}, "structure_after_r2scan": {"lattice_angstrom": [[11.669, 0.064, -0.069], [0.064, 10.922, -0.195], [-0.069, -0.195, 11.566]], "sites_fractional": [["O", 0.1345, 0.1967, 0.1114], ["La", 0.3672, 0.6789, 0.6837], ["La", 0.1198, 0.1397, 0.4867], ["La", 0.6679, 0.8917, 0.1162], ["O", 0.475, 0.0959, 0.3006], ["O", 0.8728, 0.2556, 0.7299], ["O", 0.7468, 0.424, 0.5665], ["Zr", 0.6927, 0.5369, 0.9922], ["O", 0.3134, 0.5173, 0.8243], ["Zr", 0.5278, 0.3901, 0.1569], ["N", 0.4711, 0.9247, 0.1161], ["Zr", 0.9166, 0.381, 0.6032], ["La", 0.4178, 0.2629, 0.4126], ["O", 0.8091, 0.1816, 0.2325], ["O", 0.5498, 0.6678, 0.5327], ["N", 0.7536, 0.745, 0.63], ["O", 0.7276, 0.6078, 0.816], ["Zr", 0.6402, 0.8613, 0.5335], ["N", 0.7973, 0.9307, 0.4731], ["O", 0.259, 0.8334, 0.6042], ["O", 0.9094, 0.6601, 0.2014], ["La", 0.6605, 0.8302, 0.8266], ["O", 0.7246, 0.6006, 0.3718], ["Zr", 0.1921, 0.4038, 0.7313], ["O", 0.9582, 0.4591, 0.4481], ["Zr", 0.8174, 0.7546, 0.3395], ["Zr", 0.8628, 0.0606, 0.3506], ["N", 0.9595, 0.5028, 0.7343], ["N", 0.1139, 0.3605, 0.8783], ["Zr", 0.9546, 0.1951, 0.1395], ["O", 0.4482, 0.1294, 0.9443], ["O", 0.4574, 0.5614, 0.1984], ["O", 0.6447, 0.7036, 0.0292], ["N", 0.0355, 0.6735, 0.984], ["Zr", 0.4309, 0.1123, 0.1315], ["Zr", 0.2039, 0.6185, 0.9471], ["O", 0.0949, 0.3292, 0.5918], ["O", 0.9894, 0.3704, 0.1927], ["N", 0.8431, 0.8969, 0.2282], ["Zr", 0.1528, 0.0049, 0.1899], ["O", 0.2596, 0.9815, 0.3246], ["O", 0.0798, 0.0598, 0.8002], ["O", 0.8956, 0.2147, 0.976], ["Zr", 0.1984, 0.3479, 0.1915], ["Zr", 0.9921, 0.5353, 0.1032], ["Zr", 0.448, 0.9081, 0.3258], ["Zr", 0.9165, 0.66, 0.8426], ["O", 0.5654, 0.4052, 0.3355], ["N", 0.5534, 0.4084, 0.967], ["La", 0.4279, 0.0599, 0.6624], ["O", 0.2003, 0.3336, 0.3699], ["O", 0.3239, 0.2827, 0.7589], ["O", 0.2182, 0.7479, 0.8208], ["O", 0.2927, 0.9776, 0.8198], ["O", 0.4693, 0.8021, 0.838], ["Zr", 0.9108, 0.833, 0.5846], ["Zr", 0.3669, 0.8731, 0.968], ["Zr", 0.6759, 0.5774, 0.6362], ["N", 0.63, 0.9763, 0.6779], ["N", 0.1831, 0.5114, 0.107], ["O", 0.9631, 0.7348, 0.4473], ["O", 0.5845, 0.2067, 0.1164], ["N", 0.3014, 0.7276, 0.0496], ["La", 0.2212, 0.1599, 0.9097], ["Zr", 0.9583, 0.8213, 0.1046], ["Zr", 0.4666, 0.3944, 0.8119], ["Zr", 0.1276, 0.4782, 0.4558], ["O", 0.0042, 0.9997, 0.0601], ["N", 0.8721, 0.4972, 0.9722], ["O", 0.5248, 0.5179, 0.7092], ["O", 0.5366, 0.2026, 0.5491], ["N", 0.9782, 0.8176, 0.7556], ["N", 0.3757, 0.7365, 0.3424], ["O", 0.1094, 0.8288, 0.2042], ["O", 0.6973, 0.4584, 0.1511], ["N", 0.3656, 0.2959, 0.1792], ["Zr", 0.3008, 0.6397, 0.2019], ["La", 0.7089, 0.1691, 0.6181], ["La", 0.9059, 0.0158, 0.8769], ["Zr", 0.6059, 0.1875, 0.9416], ["N", 0.6146, 0.8095, 0.324], ["O", 0.059, 0.9456, 0.5648], ["O", 0.6982, 0.0319, 0.9388], ["O", 0.4761, 0.9327, 0.4962], ["N", 0.0251, 0.091, 0.2959], ["O", 0.1762, 0.5958, 0.3406], ["Zr", 0.9417, 0.3589, 0.8669], ["La", 0.7772, 0.3963, 0.3362], ["O", 0.2999, 0.1467, 0.5343], ["La", 0.1733, 0.8066, 0.4196], ["O", 0.2225, 0.5351, 0.5952], ["Zr", 0.5449, 0.6382, 0.35], ["Zr", 0.1474, 0.895, 0.732], ["O", 0.8441, 0.8225, 0.9623], ["O", 0.5796, 0.2492, 0.7794], ["O", 0.2736, 0.0218, 0.0606], ["O", 0.8631, 0.2068, 0.4761]]}, "run_times": ["r²SCAN and HSE06 on the channel in our DFT code, 2 runs (3 to 12 atoms): 8 to 30 s each on 16 vCPUs (AMD EPYC, Intel Xeon).", "melt, quench and vibrations of the glass with PET-MAD, 6 runs (97 atoms): 1,765 to 2,330 s each on 4 vCPUs (AMD EPYC).", "r²SCAN relaxation of the glass in our DFT code, 6 runs (97 atoms): 179 to 598 s each on 16 vCPUs (AMD EPYC).", "levels of the glass in our DFT code, once with HSE06 and twice with dielectric-dependent PBE0, 6 runs (97 atoms): 242 to 508 s each on 16 vCPUs (AMD EPYC, Intel Xeon).", "melt and quench of the film with PET-MAD, 16 runs (116 atoms): 1,036 to 2,234 s each on 4 vCPUs (AMD EPYC, Intel Xeon).", "relaxation of the sheet on the film with PET-MAD and D3, 16 runs (152 atoms): 264 to 747 s each on 4 vCPUs (AMD EPYC, Intel Xeon).", "r²SCAN+rVV10 relaxation of the stack in our DFT code, 16 runs (152 atoms): 82 to 581 s each on 16 vCPUs (AMD EPYC, Intel Xeon)."]}